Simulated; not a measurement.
{"formula": "AuVSe2", "space_group": "P6_3/mmc", "property": "Bader charges", "method": {"name": "r²SCAN, with Bader's analysis of the density", "program": "our DFT code", "known_error": "In our tests on over 100 crystals, our DFT code's and VASP's mean charges of an element differed by 0.01 e in the median, and by about 0.3 e at most, in perchlorates, where our DFT code's match a calculation with all the electrons."}, "notes": ["A Bader charge is not an oxidation state: in a salt it's usually smaller, and in an alloy it also counts how the atoms share the space.", "Our own script averages the atoms' charges, and gives any maximum of the density on a bond between two like atoms of a non-metal or metalloid to those atoms.", "The values leave out spin–orbit coupling.", "The remaining notes are on the crystal's structure and ground state.", "r²SCAN can choose the wrong magnetic order, or give one to a crystal that really has none."], "caution": "The crystal's structure or ground state is in some doubt; see the notes after the results.", "structure": {"cell": {"a": 3.502, "c": 15.716}, "sites": [["Au", "2a", 0, 0, 0], ["V", "2c", "1/3", "2/3", 0.25], ["Se", "4e", 0, 0, 0.1545]], "relaxed_in": "r²SCAN", "starting_structure": "a calculated one from the Alexandria database"}, "values": {"mean_charges_e": {"Au": 0.06, "V": 1.32, "Se": -0.69}, "mean_basin_volumes_Å3": {"Au": 26.0, "V": 10.6, "Se": 23.4}}, "ground_state": {"method": "r²SCAN", "program": "our DFT code", "energy_above_hull_meV_per_atom": 69, "magnetic_order": "antiferromagnetic"}, "notes_on_the_results": {"notes": ["The remaining notes are on the crystal's structure and ground state.", "A non-collinear magnetic order, of which none was calculated, is likely to be lower.", "In its magnetic order, a distortion shifts atoms by up to 0.05 Å, which is averaged out in the structure that is given.", "Without a U, the gap in r²SCAN of a compound with moments on an open d shell can be several times too narrow."]}, "run_times": {"this_property": ["Our DFT code, r²SCAN single point with Bader charges (32 atoms, 144 k-points, spin-polarised): 2.9 min on 16 vCPUs (AMD EPYC)."]}}